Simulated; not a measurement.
{"formula": "LaYIr2Al", "space_group": "Imm2", "property": "electric field gradients and quadrupole couplings", "method": {"name": "r²SCAN", "program": "dft", "known_error": "These runs use's own PAW data, which differ from the ground state's."}, "notes": ["The gradients are for atoms at rest. Vzz is the tensor's principal value of largest size. A coupling is the size of eQVzz/h, for the isotope's tabulated quadrupole moment Q (Stone, IAEA, INDC(NDS)-0833, 2021).", "Spin–orbit coupling is left out, which can move the gradients at and beside Ir. In our tests it moved some heavy elements' by next to nothing, and Bi's in Bi₂Se₃ by over half."], "caution": "Some of these results are doubtful; see the notes after them.", "structure": {"cell": {"a": 4.143, "b": 5.871, "c": 8.741}, "sites": [["La", "2a", 0, 0, 0], ["Y", "2a", 0, 0, 0.3929], ["Ir", "4d", 0, 0.2537, 0.6989], ["Al", "2b", 0, 0.5, 0.1974]], "relaxed_in": "r²SCAN", "starting_structure": "a calculated one from the Open Quantum Materials Database"}, "values": {"sites": {"La": {"Vzz_1e21_V_per_m2": -8.67, "asymmetry": 0.71, "isotope": "139La", "quadrupole_coupling_size_MHz": 43.2, "highest_NQR_line_MHz": 8.77}, "Y": {"Vzz_1e21_V_per_m2": -6.59, "asymmetry": 0.48}, "Ir": {"Vzz_1e21_V_per_m2": -35.5, "asymmetry": 0.89, "Vzz_axis": "at 55° to its shortest bond (to Al)", "isotope": "191Ir", "quadrupole_coupling_size_MHz": 700, "highest_NQR_line_MHz": 394}, "Al": {"Vzz_1e21_V_per_m2": 4.59, "asymmetry": 0.47, "isotope": "27Al", "quadrupole_coupling_size_MHz": 16.3, "highest_NQR_line_MHz": 4.69}}}, "ground_state": {"method": "r²SCAN", "program": "dft", "energy_above_hull_meV_per_atom": 28, "magnetic_order": "none"}, "notes_on_the_results": {"notes": ["By Löwdin's projections in the DFT code, Ir's d orbitals hold 8.15 electrons, and dxy + dx²−y² − (dxz + dyz)/2 − dz² is +0.10, with z along the axis of Vzz. These counts move charge from anions to cations, so they compare only between sites with like neighbours, and to about 0.03 electron. A positive imbalance makes Vzz more positive, but uneven p orbitals, which aren't counted, often outweigh it.", "The gradient at Ir is less sure than the known error says.", "At La, Y and Al, a coarser mesh of k-points may change the gradient by up to a quarter, or by 0.04 × 10²¹ V/m² where it is small.", "Where the asymmetry is near 1, Vzz's sign and axis say little."]}, "run_times": {"this_property": ["r²SCAN single point with electric field gradients (5 atoms, 4,000 k-points): 1.7 min on 4 vCPUs (Intel Xeon).", "r²SCAN single point with electric field gradients on a coarser k-mesh as a check (5 atoms, 1,728 k-points): 56 s on 4 vCPUs (Intel Xeon).", "r²SCAN single point (5 atoms, 864 k-points): 30 s on 4 vCPUs (AMD EPYC).", "Together these used 13 vCPU-minutes."]}}